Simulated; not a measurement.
{"property": "core-level binding energies and their shifts (XPS)", "surface": "Ru(0001), with a full layer of H in fcc hollows", "species": "XeF2 (xenon difluoride), after a reaction on the surface. It is split into Xe (with no bond to the surface), F (bonded to the surface's Ru) and HF (with H from the slab, with no bond to the surface). Within the adsorbate 2 Xe–F bonds opened. Within the slab 5 Ru–H bonds opened and 2 Ru–H bonds formed.", "structure_from": "r²SCAN+rVV10 in our DFT code relaxed it, after a search with a learned potential. That search was for the whole adsorbate and met this product on the way, so other products may lie lower, and the barrier to it wasn't calculated. In that functional it lies at -4.10 eV from the clean slab and the free adsorbate.", "series": ["Core levels of the products of the adsorption of fluorinating gases on Ru(0001), with a full layer of H in fcc hollows, changing the gas", "Core levels of the products of the adsorption of XeF2 on Ru(0001), changing how the surface is ended"], "slab": "The slab was cut from the bulk crystal, with 4 atomic layers. The lowest 2 are held at the bulk's places. Here its cell has 64 Ru, 16 H, Xe and 2 F in all, on 1.01 nm², which makes 0.99 of the added species per nm².", "definition": "A binding energy is the energy that takes one electron out of that atom's core shell, with the other electrons relaxed and the nuclei held, as in the main line of an X-ray photoelectron spectrum (XPS). It counts from the Fermi level. For a shift from a gas, the clean face's work function is added. A shift is this line less the other, so that a positive one is a higher binding energy. Its initial-state part is the change in the depth of the shell's Kohn–Sham level without a hole, and its final-state part is the rest, which is negative where the hole is better screened. Satellites, multiplets and vibrations are left out.", "method": "Plane-wave PAW DFT in VASP 6.6.1, in r²SCAN, RPBE and PBEsol, all on that one structure, with a cutoff of 450 eV, real-space projectors, Gaussian smearing of 0.15 eV, a shifted 3×3 mesh, and the Coulomb kernel cut off across the vacuum. The PAW files are Ru, H, Xe_GW and F. Each energy is the difference of two self-consistent total energies, with and without the hole (ΔSCF). The hole is spherical and has no spin, and the rest of the core is frozen. The runs have no spin. The electron goes to the Fermi level. Our own classical correction, for a charge and its mirror image with the calculated dipole, takes out the repulsion of the hole's periodic images. Charges are Bader's, from critic2, and count the hole's own. They're only a rough guide to a shift, since a hole makes its atom's basin swell, and the border between two atoms of one element moves easily. So a species' gain of Bader electrons overstates what the hole draws from the slab, most of all where its atom is bonded to the surface. A bond here is a distance within about 0.4 Å of the sum of two covalent radii.", "scale": "The calculation gives only differences, so each functional is made to match one measured line of each element, which no shift depends on: F 1s at 694.31 eV in HF gas (as given by Beach, 1985); Xe 3d5/2 at 676.7 eV in Xe gas (as given by Schippers et al., 2014); Ru 3d5/2 at 280 eV from the Fermi level in ruthenium (as given by the X-Ray Data Booklet).", "known_errors": "Our lab check was on faces of metals, clean and with atoms or small molecules. r²SCAN missed 19 measured shifts of the substrate's own top atoms by 0.07 eV on average, or 20% of their mean size (RPBE by 0.06 eV and PBEsol by 0.06 eV), and by 0.1 at most, and had the right sign in 15 of the 15 of 0.2 eV or more. It missed 34 binding energies by 0.20 eV on average, or 0.05% (RPBE by 0.26 eV and PBEsol by 0.27 eV), and by 0.7 at most. In a change of those from one species or surface to another it missed by 0.29 eV, or 23% of the changes' mean size. That met our own marks. It had no case like this one, with such a species on this sort of substrate, so these values' errors may be larger. On the molecules by which we chose the PAW files, r²SCAN's shifts differed on average from those of all-electron PySCF, whose whole core relaxes, by 0.03 eV for F (3%; 8 molecules; 0.01 eV in the final-state part alone), 0.04 eV for Xe (1%; 2 molecules; 0.05 eV in the final-state part alone) and 0.34 eV for Ru (5%; 3 molecules; 0.07 eV in the final-state part alone). In tests on Al, Cu or Ru, a line moved by 0.02 eV on average and 0.07 at most with the holes twice as far apart, at the same coverage (6 holes, in PBEsol); by 0.01 eV on average and 0.02 at most with a finer k-mesh (6 holes, in PBEsol); by 0.04 eV on average and 0.14 at most with a cutoff of 600 eV and exact projectors (6 holes, in r²SCAN). At the top of a tall species the holes' distance moved one by 0.11 eV. No thicker slab of a metal was tested. No shift of a surface species from a free molecule was checked against measurements, and such a one also has the error of the face's vacuum level. The lines are for this coverage, and include the field of the species in the other cells. In three PBEsol tests outside metals, a quarter of the coverage moved a line by 0.14 to 0.37 eV, or 14 to 27% of the species' change to the vacuum level. A line also depends on its structure: bonds 0.02 Å shorter moved one molecule's Hf 4f by 0.22 eV.", "substrate": {"about": "Its own lines are of a hole in a supercell of 96 atoms of the bulk crystal, at the slab's calculated lattice. The scales' crystals have lattices of their own, so even a pure metal's line can differ a little from the one that sets its scale.", "binding_energy_eV": {"Ru 3d5/2": {"r²SCAN": 279.99, "RPBE": 280.0, "PBEsol": 279.99}}, "clean_face's_work_function_eV": {"r²SCAN": 5.0, "RPBE": 4.84, "PBEsol": 5.03}, "work_function_with_the_species_in_r²SCAN_eV": 5.69}, "lines": [{"line": "F 1s", "atom": "F1", "which_is": "F, bonded to 3 Ru of the surface", "atoms_like_it_with_itself": 1, "bond_lengths_ang": {"surface Ru": [2.23, 2.23, 2.24]}, "height_over_the_clean_face's_outermost_heavy_atom_ang": 1.6, "binding_energy_eV": {"r²SCAN": 682.95, "RPBE": 682.96, "PBEsol": 683.11}, "shifts": [{"from": "free XeF2's F bonded to Xe", "eV": {"r²SCAN": -3.39, "RPBE": -3.47, "PBEsol": -3.32}, "initial-state_part_in_r²SCAN_eV": -0.01, "final-state_part_in_r²SCAN_eV": -3.38}], "in_r²SCAN": {"bader_charge_without_and_with_the_hole_e": [-0.64, -0.05], "species'_gain_of_bader_electrons_with_the_hole": 0.42, "correction_for_the_hole's_images_already_included_eV": -0.01}}, {"line": "Xe 3d5/2", "atom": "Xe2", "which_is": "Xe (which has no bond to the surface)", "atoms_like_it_with_itself": 1, "height_over_the_clean_face's_outermost_heavy_atom_ang": 4.1, "binding_energy_eV": {"r²SCAN": 669.71, "RPBE": 669.83, "PBEsol": 669.65}, "shifts": [{"from": "free XeF2's Xe bonded to 2 F", "eV": {"r²SCAN": -4.9, "RPBE": -4.8, "PBEsol": -4.81}, "initial-state_part_in_r²SCAN_eV": -3.58, "final-state_part_in_r²SCAN_eV": -1.32}], "in_r²SCAN": {"bader_charge_without_and_with_the_hole_e": [0.01, 0.93], "species'_gain_of_bader_electrons_with_the_hole": 0.14, "correction_for_the_hole's_images_already_included_eV": -0.49}}, {"line": "F 1s", "atom": "F3", "which_is": "F in HF (which has no bond to the surface), bonded to H", "atoms_like_it_with_itself": 1, "bond_lengths_ang": {"H": [0.93]}, "height_over_the_clean_face's_outermost_heavy_atom_ang": 3.5, "binding_energy_eV": {"r²SCAN": 685.75, "RPBE": 685.75, "PBEsol": 685.61}, "shifts": [{"from": "free XeF2's F bonded to Xe", "eV": {"r²SCAN": -0.59, "RPBE": -0.69, "PBEsol": -0.83}, "initial-state_part_in_r²SCAN_eV": -0.43, "final-state_part_in_r²SCAN_eV": -0.16}], "in_r²SCAN": {"bader_charge_without_and_with_the_hole_e": [-0.79, -0.09], "species'_gain_of_bader_electrons_with_the_hole": 0.36, "correction_for_the_hole's_images_already_included_eV": -0.16}}, {"line": "Ru 3d5/2", "atom": "Ru4", "which_is": "surface Ru bonded to 2 H and 9 Ru, and to F of the species", "atoms_like_it_with_itself": 3, "bond_lengths_ang": {"H": [1.9, 1.91], "Ru": "2.60 to 2.74", "species F": [2.23]}, "height_over_the_clean_face's_outermost_heavy_atom_ang": 0.0, "binding_energy_eV": {"r²SCAN": 279.9, "RPBE": 279.9, "PBEsol": 279.9}, "shifts": [{"from": "the substrate's own line", "eV": {"r²SCAN": -0.1, "RPBE": -0.09, "PBEsol": -0.1}, "initial-state_part_in_r²SCAN_eV": -0.01, "final-state_part_in_r²SCAN_eV": -0.09}], "in_r²SCAN": {"bader_charge_without_and_with_the_hole_e": [0.29, -0.03], "correction_for_the_hole's_images_already_included_eV": 0.0}}], "agreement_of_the_functionals": {"shifts_whose_sign_they_agree_on": 3, "shifts_whose_sign_they_disagree_on": 0, "other_shifts_within_0.1_eV_of_zero_in_one_or_more": 1, "their_mean_span": "0.12 eV, or 6% of the shifts' mean size"}, "clean_face's_top_atoms'_binding_energies_in_r²SCAN_eV": ["Ru bonded to 3 H and 9 Ru, 0.0 Å deep: 279.77", "Ru bonded to 12 Ru, 2.1 Å deep: 280.10"], "structure": {"about": "In Å, with z along the outward normal. The atoms with lines are numbered, and the rest of the species and the slab's nearest atoms follow.", "cell_ang": [[10.788, 0.0, 0.0], [-5.394, 9.343, 0.0], [0.0, 0.0, 21.0]], "atoms": ["F1 0.00 0.00 0.00", "Xe2 -0.31 -5.99 2.47", "F3 -2.73 -3.17 1.86", "Ru4 0.00 -1.51 -1.64", "H -2.52 -2.81 1.03", "H 1.36 -2.34 -0.61", "H -1.39 -2.33 -0.60", "Ru 1.31 0.77 -1.63", "Ru -1.32 0.77 -1.64", "H -4.05 -2.32 -0.60", "H -2.70 -4.68 -0.57", "Ru -0.01 -3.10 -3.69", "Ru 1.34 -0.77 -3.74", "Ru -1.36 -0.77 -3.74", "Ru 2.70 -1.56 -1.63", "Ru -2.72 -1.56 -1.62", "Ru 1.35 -3.89 -1.61", "Ru -1.37 -3.89 -1.61", "H 2.71 0.00 -0.61", "H -2.73 -0.02 -0.60", "H -6.75 -6.97 -0.61", "H -4.06 -6.97 -0.60", "Ru -4.05 -3.89 -1.62", "H 0.00 -4.64 -0.60", "H -1.37 -7.02 -0.60", "Ru -5.40 -6.20 -1.62"]}, "run_times": ["the ground state of a slab in VASP, in PBEsol and then RPBE and then r²SCAN (83 atoms): 1,626 s on 16 vCPUs (Intel Xeon).", "a core hole of a slab in VASP, in PBEsol and then RPBE and then r²SCAN, 4 runs (83 atoms): 1,309 to 2,711 s each on 16 vCPUs (AMD EPYC, Intel Xeon)."]}